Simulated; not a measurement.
{"formula": "Nb2NiSe4S2", "space_group": "C2/m", "property": "relaxed structure and formation energy", "method": {"name": "r²SCAN+rVV10", "program": "dft", "known_error": "On layered crystals in our tests, it missed measured formation enthalpies by 0.08 eV per atom and volumes by 1.9% on average. Its competing phases and elements may have used any of our builds. Put on one zero, their energies agreed within 0.13 meV per atom in nine of ten, but about one magnetic run in fifty ended in another state."}, "notes": ["A learned potential took the relaxation's first steps, and DFT finished it. No distortion of lower symmetry was looked for, except any that an order of spins or orbitals brings, so the crystal may be unstable against one.", "The hull is built from a list of measured and predicted phases of these elements, in the same method. Most of those were relaxed by a learned potential and then loosely by DFT, which in a few left the potential's cell as it was.", "In our tests the cohesive energies of 22 transition metals missed by 0.4 eV per atom on average, and a compound carries its elements' errors in proportion.", "The states at the Fermi level are averaged over about 0.1 eV.", "A label such as Se1 counts that element's sites, in the structure's order.", "The formation energy is relative to ferromagnetic fcc Ni, bcc Nb, trigonal Se and orthorhombic S₈.", "Our list of phases has no other structure of this formula, so none was compared."], "values": {"formation_energy_eV_per_atom": -0.858, "energy_above_hull_meV_per_atom": 22, "cohesive_energy_eV_per_atom": 4.79, "band_gap_eV": 0.0, "states_at_fermi_level_per_eV_per_atom": 0.16, "unenhanced_sommerfeld_coefficient_mJ_per_K2_per_mol_of_atoms": 0.39, "density_g_per_cm3": 5.58, "volume_Å3_per_atom": 20.64, "magnetic_order": "none", "dimensions_of_bonding": 2, "is_polar": false, "nearest_neighbours_Å": {"Ni–S": 2.18, "Ni–Se": 2.32, "Nb–S": 2.47, "Nb–Se": 2.62}, "neighbours": {"Ni": "2 S at 2.18 Å, 2 Se at 2.32 Å and 4 Nb at 3.15 Å [NiS₂Se₂ square]", "Nb": "2 S at 2.47 Å, 5 Se (2 at 2.62, 2 at 2.64 and 1 at 2.74 Å) and 2 Ni at 3.15 Å", "Se1": "1 Ni at 2.32 Å and 2 Nb at 2.62 Å", "Se2": "3 Nb (2 at 2.64 and 1 at 2.74 Å)", "S": "1 Ni at 2.18 Å and 2 Nb at 2.47 Å"}, "shortest_distances_of_other_pairs_Å": {"Ni–Ni": 3.35, "Nb–Nb": 3.35}, "lowest_mixture_of_other_formulas": [{"formula": "NiNb4S8", "space_group": "P6_3/mmc", "share_of_atoms": 0.361, "formation_energy_eV_per_atom": -1.228, "structure_is_from": "the Materials Project"}, {"formula": "NbSe3", "space_group": "P2_1/m", "share_of_atoms": 0.333, "formation_energy_eV_per_atom": -0.801, "structure_is_from": "the Materials Project"}, {"formula": "Nb2Ni3Se8", "space_group": "Pbam", "share_of_atoms": 0.181, "formation_energy_eV_per_atom": -0.701, "structure_is_by_analogy": true}, {"formula": "NiSe2", "space_group": "Pa-3", "share_of_atoms": 0.125, "formation_energy_eV_per_atom": -0.346, "structure_is_from": "the Materials Project"}], "energy_above_that_mixture_meV_per_atom": 22}, "structure": {"cell": {"a": 12.35, "b": 3.347, "c": 10.033, "beta": 116.37}, "sites": [["Ni", "2a", 0, 0, 0], ["Nb", "4i", 0.3268, 0, 0.7198], ["Se", "4i", 0.0036, 0, 0.7703], ["Se", "4i", 0.3411, 0, 0.4555], ["S", "4i", 0.1968, 0, 0.1141]], "relaxed_in": "r²SCAN+rVV10", "before_relaxation": {"source": "a calculated one from the Open Quantum Materials Database", "space_group": "C2/m", "cell": {"a": 13.065, "b": 3.35, "c": 10.569, "beta": 120.68}, "sites": [["Ni", "2a", 0, 0, 0], ["Nb", "4i", 0.3283, 0, 0.7188], ["Se", "4i", 0.003, 0, 0.78], ["Se", "4i", 0.3397, 0, 0.466], ["S", "4i", 0.196, 0, 0.1254]]}}, "notes_on_the_results": {"notes": ["Through its 2 Se and 2 S, Ni shares edges with 4 Nb. Through its 5 Se and 2 S, Nb shares faces with 2 Nb, and edges with 2 Ni and 2 Nb.", "The strongest bonds, judged by their lengths, form layers, and the shortest contact between those is S–S at 3.53 Å.", "No lower state came from starting with parallel or opposed spins.", "It has no gap, as the valence and conduction bands overlap, by at least 0.62 eV."]}, "run_times": {"relaxation_and_ground_state": ["The learned potential PET-OMat, first guess at the structure, which DFT may not use (9 atoms): 11 s on 4 vCPUs (AMD EPYC).", "r²SCAN+rVV10 single point, 3 runs (9 atoms): from 15 s (225 k-points, light settings) to 19 s (54 k-points, spin-polarised) on 4 vCPUs (AMD EPYC), summing to 50 s.", "r²SCAN+rVV10 single point, 8 runs (light settings): from 6 s (9 atoms, 240 k-points) to 23 s (18 atoms, 120 k-points, spin-polarised) on 16 vCPUs (AMD EPYC), summing to 1.7 min.", "r²SCAN+rVV10 relaxation, 3 runs (9 atoms): from 9 s (225 k-points, 2 steps) to 21 s (225 k-points, 9 steps) on 16 vCPUs (AMD EPYC), summing to 46 s.", "r²SCAN+rVV10 single point with band energies, 4 runs (9 atoms, 288 k-points): from 11 s (bands at 23 k-points) to 25 s (bands at 1,104 k-points) on 16 vCPUs (AMD EPYC), summing to 63 s.", "Together these used 60 vCPU-minutes."]}}